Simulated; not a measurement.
{"formula": "C39H32CuIOP2", "space_group": "P1", "property": "Bader charges", "method": {"name": "r²SCAN+rVV10, with Bader's analysis of the density", "program": "our DFT code", "known_error": "In our tests on over 100 crystals, our DFT code's and VASP's mean charges of an element differed by 0.01 e in the median, and by about 0.3 e at most, in perchlorates, where our DFT code's match a calculation with all the electrons."}, "notes": ["Sites are numbered by element in the order of the structure's list, and are given only where an element's atoms differ by 0.05 e or more.", "A Bader charge is not an oxidation state: in a salt it's usually smaller, and in an alloy it also counts how the atoms share the space.", "Our own script averages the atoms' charges, and gives any maximum of the density on a bond between two like atoms of a non-metal or metalloid to those atoms.", "The values leave out spin–orbit coupling.", "The remaining notes are on the crystal's structure and ground state.", "r²SCAN binds monovalent Cu in halides too weakly against divalent Cu and the metal, by 0.3 to 0.5 eV for each Cu atom in our tests against measurement. So it makes the real CuCl, CuBr and CuI unstable, and halides with less Cu too stable.", "r²SCAN+rVV10 puts Cu's and Ag's filled d levels too high, so such a compound's gap is typically 0.6 to 1.1 eV too narrow, and can close."], "values": {"mean_charges_e": {"Cu": 0.32, "H": 0.05, "C": -0.1, "P": 1.81, "O": -1.2, "I": -0.57}, "charges_of_unlike_sites_e": {"H1": 0.08, "H2": 0.06, "H3": 0.04, "H4": 0.07, "H5": 0.04, "H6": 0.06, "H7": 0.0, "H8": 0.06, "H9": 0.06, "H10": 0.05, "H11": 0.05, "H12": 0.03, "H13": 0.02, "H14": 0.05, "H15": 0.07, "H16": 0.06, "H17": 0.06, "H18": 0.02, "H19": 0.07, "H20": 0.07, "H21": 0.05, "H22": 0.07, "H23": 0.02, "H24": 0.07, "H25": 0.03, "H26": 0.06, "H27": 0.08, "H28": 0.06, "H29": 0.05, "H30": 0.06, "H31": 0.06, "H32": 0.07, "C1": -0.65, "C2": -0.04, "C3": -0.05, "C4": -0.03, "C5": -0.04, "C6": -0.65, "C7": -0.04, "C8": -0.67, "C9": -0.04, "C10": -0.03, "C11": -0.04, "C12": -0.03, "C13": -0.03, "C14": -0.04, "C15": -0.04, "C16": -0.02, "C17": -0.04, "C18": -0.03, "C19": -0.05, "C20": -0.04, "C21": 0.0, "C22": 0.1, "C23": -0.02, "C24": -0.03, "C25": -0.04, "C26": 0.0, "C27": 0.45, "C28": -0.6, "C29": -0.03, "C30": 0.44, "C31": -0.03, "C32": -0.04, "C33": -0.05, "C34": -0.65, "C35": -0.04, "C36": -0.06, "C37": -0.03, "C38": -0.6, "C39": -0.03}, "mean_basin_volumes_Å3": {"Cu": 16.6, "H": 6.8, "C": 11.2, "P": 11.2, "O": 12.3, "I": 55.8}}, "structure": {"cell": {"a": 9.723, "b": 9.882, "c": 10.411, "alpha": 104.92, "beta": 103.01, "gamma": 117.6}, "sites": [["Cu", "1a", -0.0031, 0.002, -0.0006], ["H", "1a", 0.04, 0.2604, 0.4777], ["H", "1a", 0.0709, 0.59, 0.8408], ["H", "1a", 0.1151, 0.5365, 0.3057], ["H", "1a", 0.0784, -0.0136, 0.3205], ["H", "1a", 0.2017, 0.1563, 0.729], ["H", "1a", 0.2759, 0.8076, 0.2889], ["H", "1a", 0.2622, 0.0459, 0.9395], ["H", "1a", 0.2607, 0.8904, 0.7517], ["H", "1a", 0.3281, 0.6511, 0.7915], ["H", "1a", 0.2622, -0.0209, 0.5201], ["H", "1a", 0.2832, 0.7444, 0.5359], ["H", "1a", 0.3069, 0.9281, 0.0238], ["H", "1a", 0.3595, 0.1298, 0.1295], ["H", "1a", 0.3544, 0.3522, 0.0822], ["H", "1a", 0.3917, 0.4332, 0.7362], ["H", "1a", 0.4776, 0.4924, 0.429], ["H", "1a", 0.4846, 0.8543, 0.1776], ["H", "1a", 0.4953, 0.2991, 0.9301], ["H", "1a", 0.5226, 0.6254, 0.0726], ["H", "1a", 0.5453, 0.1665, 0.3061], ["H", "1a", 0.5581, 0.2255, 0.6718], ["H", "1a", 0.5581, 0.7975, 0.5415], ["H", "1a", 0.5997, 0.3946, 0.1227], ["H", "1a", 0.6633, 0.4817, 0.6258], ["H", "1a", 0.7092, 0.3681, 0.0148], ["H", "1a", 0.7837, 0.2291, 0.5087], ["H", "1a", 0.7961, 0.7723, 0.2692], ["H", "1a", 0.7977, 0.959, 0.48], ["H", "1a", 0.8822, 0.3159, 0.8351], ["H", "1a", 0.8857, 0.582, 0.2959], ["H", "1a", 0.9688, 0.5691, 0.5347], ["H", "1a", 0.9662, 0.7531, 0.7459], ["C", "1a", 0.0281, 0.2159, 0.7814], ["C", "1a", 0.0997, 0.495, 0.8145], ["C", "1a", 0.1728, 0.2514, 0.7539], ["C", "1a", 0.2058, 0.5568, 0.2562], ["C", "1a", 0.2431, 0.5291, 0.7873], ["C", "1a", 0.2294, 0.4288, 0.1998], ["C", "1a", 0.2054, 0.0963, 0.3892], ["C", "1a", 0.2635, 0.241, 0.3632], ["C", "1a", 0.2795, 0.4068, 0.7567], ["C", "1a", 0.2966, 0.7093, 0.2471], ["C", "1a", 0.3102, 0.0914, 0.5003], ["C", "1a", 0.3422, 0.4543, 0.132], ["C", "1a", 0.3546, 0.0546, 0.0293], ["C", "1a", 0.3838, 0.9168, 0.7575], ["C", "1a", 0.4129, 0.7352, 0.1837], ["C", "1a", 0.3963, 0.8343, 0.6348], ["C", "1a", 0.4297, 0.3798, 0.4486], ["C", "1a", 0.4353, 0.6072, 0.1255], ["C", "1a", 0.4759, 0.2296, 0.5851], ["C", "1a", 0.5352, 0.3732, 0.5588], ["C", "1a", 0.5267, 0.0315, 0.8863], ["C", "1a", 0.5285, 0.1362, 0.0231], ["C", "1a", 0.5516, 0.8643, 0.6378], ["C", "1a", 0.5866, 0.3103, 0.0226], ["C", "1a", 0.656, 0.1798, 0.2889], ["C", "1a", 0.6629, 0.1632, 0.1538], ["C", "1a", 0.6805, 0.0589, 0.8863], ["C", "1a", 0.6981, 0.9783, 0.7653], ["C", "1a", 0.791, 0.2149, 0.4041], ["C", "1a", 0.8094, 0.1833, 0.1405], ["C", "1a", 0.8327, 0.7681, 0.3737], ["C", "1a", 0.8329, 0.8723, 0.4922], ["C", "1a", 0.8835, 0.6604, 0.3889], ["C", "1a", 0.8821, 0.868, 0.6274], ["C", "1a", 0.9311, 0.6542, 0.5224], ["C", "1a", 0.9301, 0.7576, 0.6412], ["C", "1a", 0.9361, 0.2339, 0.3873], ["C", "1a", 0.9468, 0.2173, 0.2533], ["C", "1a", 0.9925, 0.3393, 0.812], ["P", "1a", 0.1191, 0.2258, 0.2065], ["P", "1a", 0.9065, 0.0154, 0.7913], ["O", "1a", 0.8258, 0.1706, 0.0108], ["I", "1a", 0.871, 0.7135, 0.9956]], "relaxed_in": "r²SCAN+rVV10", "starting_structure": "a measured one from the Crystallography Open Database"}, "ground_state": {"method": "r²SCAN+rVV10", "program": "our DFT code", "energy_above_hull_meV_per_atom": 171, "magnetic_order": "none"}, "notes_on_the_results": {"notes": ["The basins leave out 3% of the cell, where the density is under 0.001 electrons per bohr³."]}, "run_times": {"this_property": ["Our DFT code, r²SCAN+rVV10 single point with Bader charges (76 atoms, 4×4×4 k-mesh): 67 s on 16 vCPUs (AMD EPYC)."]}}